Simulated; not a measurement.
{"formula": "Sc2MnPdC", "space_group": "P4/mmm", "property": "optical response and colour of a metal", "method": {"name": "r²SCAN", "program": "dft", "known_error": "In our tests on 21 metals, its reflectance near 633 nm missed the measured one by 4 percentage points in the median, but by 19 to 28 in copper, TiN and AuAl₂, and in an earlier test by 38 in VN."}, "notes": ["The spectrum is that of independent particles, without local fields or spin–orbit coupling. The free electrons' damping isn't calculated, but taken as 0.1 eV. The transitions between bands are smeared by 0.1 eV, and their lifetimes, which would smooth peaks and dips, are left out.", "A reflectance is a flat surface's at normal incidence, and the colour is that of its mirror reflection in daylight. They and ε are means over polarisations. The film is free-standing and has that mean ε, and the sunlight is AM1.5G. The sphere is far smaller than the wavelength, and a value for a range is a mean over photon energy. The dip is the lowest clear local minimum from 390 to 750 nm, and its place is only rough.", "These are the figures of the magnetic order that is given, and can change much with that order. The plasma energy and colour can be far off if the moments are false.", "The lowest plasmon is taken as the first energy at which ε₁ rises through zero with an ε₂ under 2, or under 5 if that zero is sharp. The strongest peak of energy loss can lie far higher. Over 8 eV ε₁ often grazes zero, so the plasmon can be many eV wide, and another zero could have counted. Its energy hasn't been tested against measurement.", "The remaining notes are on the crystal's structure and ground state.", "r²SCAN can give a metal moments that are too large, or that the real one lacks, and can choose the wrong order."], "values": {"unscreened_plasma_energy_of_free_electrons_eV": 3.75, "least_unscreened_plasma_energy_over_polarisations_eV": 3.13, "polarisation_of_plasmon_and_onset": "along c", "lowest_plasmon_eV": 8.63, "interband_onset_eV": null, "reflectance_percent": {"450 nm": 37, "550 nm": 38, "633 nm": 43, "650 nm": 45}, "permittivity_at_633_nm": {"ε1": 0.51, "ε2": 9.7}, "dip_in_reflectance": {"wavelength_nm": 480, "reflectance_percent": 37}, "interband_ε2": {"0.5 eV": 54, "0.75 eV": 35, "1 eV": 24, "1.25 eV": 16, "1.5 eV": 13, "2 eV": 9.3, "3 eV": 11, "5 eV": 7.0}, "colour_CIELAB": {"L*": 68, "a*": 3, "b*": 1, "C*": 3}, "sunlight_absorbed_by_an_opaque_piece_percent": 47, "daylight_through_a_10_nm_film_percent": 41, "width_of_hyperbolic_range_eV": 0.0, "absorption_of_a_small_sphere_in_water_um2_per_um3": {"400 to 700 nm": 19, "700 to 1350 nm": 8.6}, "mean_interband_ε2_from_800_to_2500_nm": 26}, "structure": {"cell": {"a": 4.508, "c": 3.848}, "sites": [["Sc", "2e", 0, 0.5, 0.5], ["Mn", "1a", 0, 0, 0], ["Pd", "1c", 0.5, 0.5, 0], ["C", "1b", 0, 0, 0.5]], "relaxed_in": "r²SCAN", "starting_structure": "a calculated one from the Alexandria database"}, "ground_state": {"method": "r²SCAN", "program": "dft", "energy_above_hull_meV_per_atom": 0, "magnetic_order": "antiferromagnetic"}, "notes_on_the_results": {"notes": ["The free electrons' plasma energy is 3.75 eV (3.4 across c and 4.4 along c). The plasmon is given for light polarised along c, where the crystal conducts best. That polarisation's ε₁ first rises through zero at 1.16 eV, but with an ε₂ of 13 that is too damped to count as a plasmon. The lowest zero that is sharp, or has little loss, is the plasmon at 8.63 eV.", "Up to 8 eV, the mean ε₂ of the transitions between bands has a local peak of 12 at 3.5 eV. For light polarised along c, the ε₂ of the transitions between bands is already over 1 at 0.3 eV, the lowest energy that is looked at, so no onset is given. A clear window, in which it stays under 1 just above the plasmon, is looked for only where the plasmon lies under 5 eV.", "At 633 nm, by axis, ε is −1.6 + 7.5i across c and 4.8 + 14i along c. Depending on the polarisation, the reflectance runs from 42 to 45%, a contrast of 3 points.", "Between 0.5 and 5 eV, a small sphere of it in water absorbs with its most prominent peak at 2.00 eV, where its cross-section for each volume is 22 μm² per μm³ and ε is −1.8 + 6.6i for the polarisation that absorbs most. By 5 eV that cross-section has risen further, to 62. The sphere's plasmon needs ε₁ near −3.5 and a small ε₂.", "From 3.53 eV to 5.63 eV, ε₁ is negative for one polarisation and positive for another, and that is the widest of several such stretches. But to count as hyperbolic it has to be larger in size than ε₂ in both, and no such range is 0.05 eV wide. Within that stretch it comes nearest at 4.52 eV, where ε is 1.8 + 7.6i across c and −2.7 + 8.1i along c."]}, "run_times": {"this_property": ["r²SCAN single point with independent-particle optics (10 atoms, 576 k-points, 144-point k-mesh for the optics, 148 bands, k·p interpolation between the k-points, spin-polarised): 56 s on 16 vCPUs (AMD EPYC)."]}}